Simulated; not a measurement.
{"formula": "BaHgGa2Cl8", "space_group": "R-3", "property": "effective masses", "method": {"name": "r²SCAN+rVV10 without spin–orbit coupling or phonons, as the bare bands' conductivity masses, averaged over each edge's carriers at 300 K", "program": "The DFT code and BoltzTraP2 26.3.1", "known_error": "We have no test on bands as narrow as its holes', whose masses depend strongly on the functional, and whose real carriers often hop as small polarons, while in our tests the electrons' masses of 12 semiconductors were 8% off HSE06's."}, "notes": ["A carrier's mass is the harmonic mean over directions.", "The distance to the next band is the least at one k-point, among the states within 0.1 eV of the edge.", "Values are capped at 50 mₑ. A heavier mass is only rough, and the interpolation's noise can make it far too light.", "Coordinates of k are in the reciprocal axes of the conventional cell.", "The remaining notes are on the crystal's structure and ground state.", "The gap of a halide in r²SCAN+rVV10 is typically 25 to 35% too narrow, by our tests."], "caution": "The crystal's structure or ground state is in some doubt; see the notes after the results.", "values": {"electron_mass_mₑ": 1.0, "electron_masses_by_direction_mₑ": {"in the ab plane": 0.9, "along c": 1.3}, "electron_density_of_states_mass_mₑ": 1.0, "effective_density_of_conduction_states_at_300_K_per_cm3": 2.5e+19, "conduction_bottom_at": "Γ", "distance_to_the_next_conduction_band_eV": 0.37, "hole_mass_mₑ": 9.3, "hole_masses_by_direction_mₑ": {"in the ab plane": 6.3, "along c": "over 50"}, "hole_density_of_states_mass_mₑ": 15, "effective_density_of_valence_states_at_300_K_per_cm3": 1.5e+21, "valence_top_at": "zone-boundary point k = (0.5, 0, 0.5)", "distance_to_the_next_valence_band_eV": 1.97}, "structure": {"cell": {"a": 6.661, "c": 27.586}, "sites": [["Ba", "3a", 0, 0, 0], ["Hg", "3b", 0, 0, 0.5], ["Ga", "6c", 0, 0, 0.2395], ["Cl", "6c", 0, 0, 0.1625], ["Cl", "18f", 0.0059, 0.3924, 0.9382]], "relaxed_in": "r²SCAN+rVV10", "starting_structure": "a calculated one from the Alexandria database"}, "ground_state": {"method": "r²SCAN+rVV10", "program": "dft", "energy_above_hull_meV_per_atom": 74, "magnetic_order": "none"}, "notes_on_the_results": {"notes": ["Holes, whose edge lies at the zone-boundary point k = (0.5, 0, 0.5): 6.33 mₑ in the ab plane and 150 along c, with a harmonic mean of 9.30. Their density-of-states mass, with all bands and valleys, is 15.3 mₑ. At the edge's own wavevector, the next band lies 2.04 eV lower. Among the states within 0.1 eV of the edge, that vertical distance falls to about 1.97 eV.", "The remaining notes are on the crystal's structure and ground state.", "The crystal's relaxation moved far from the starting structure.", "The crystal's strongest bonds, judged by their lengths, formed layers before its relaxation, and now form a three-dimensional network."]}, "run_times": {"this_property": ["r²SCAN+rVV10 single point with band energies, 5 runs (12 atoms, 32 k-points): from 7 s (bands at 134 k-points) to 36 s (bands at 320 k-points) on 16 vCPUs (Intel Xeon), summing to 96 s.", "BoltzTraP2, band interpolation and Boltzmann transport (12 atoms, 3 bands, 400 irreducible k-points): 3 s on 4 vCPUs (AMD EPYC).", "Together these used 26 vCPU-minutes."]}}